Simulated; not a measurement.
{"formula": "In2AsSe", "space_group": "R-3m", "property": "plasma frequency and Fermi velocity", "method": {"name": "r²SCAN", "program": "The DFT code and BoltzTraP2 26.3.1", "known_error": "In our tests on 28 metals, its plasma frequencies missed the measured ones by 13% in the median and were mostly too high, most of all in the magnets Fe and FeSn, at 1.7 and 2.6 times the measured."}, "notes": ["BoltzTraP2 interpolated the bands from 213 irreducible k-points. The sums over the Fermi surface are at 300 K, without spin–orbit coupling. The plasma frequency is Drude's, unscreened. All electrons are taken to have one mean free path λ, which isn't calculated. Correlations that make electrons heavier are left out."], "values": {"plasma_frequency_eV": 5.8, "rms_fermi_velocity_1e5_m_per_s": 12.5, "resistivity_times_mean_free_path_1e-16_ohm_m2": 18.7, "lowest_plasma_frequency_eV": 5.49, "highest_plasma_frequency_eV": 5.95, "resistivity_times_mean_free_path_along_best_axis_1e-16_ohm_m2": 17.8, "resistivity_times_mean_free_path_along_worst_axis_1e-16_ohm_m2": 20.8}, "structure": {"cell": {"a": 4.069, "c": 19.889}, "sites": [["In", "6c", 0, 0, 0.2556], ["As", "3a", 0, 0, 0], ["Se", "3b", 0, 0, 0.5]], "relaxed_in": "r²SCAN", "starting_structure": "a calculated one from the Alexandria database"}, "ground_state": {"method": "r²SCAN", "program": "dft", "energy_above_hull_meV_per_atom": 117, "magnetic_order": "none"}, "notes_on_the_results": {"notes": ["The plasma frequency is 5.95 eV in the ab plane and 5.49 along c, with a root mean square of 5.80. On their own k-mesh, these sums have 0.20 states per eV and atom at the Fermi level.", "The resistivity times λ is 17.8 × 10⁻¹⁶ Ω m² in the ab plane and 20.8 along c, with a harmonic mean of 18.7."]}, "run_times": {"this_property": ["r²SCAN single point with band energies, 3 runs (4 atoms, 500 k-points): from 10 s (bands at 98 k-points) to 14 s (bands at 320 k-points) on 4 vCPUs (AMD EPYC), summing to 37 s.", "BoltzTraP2, band interpolation and Boltzmann transport, 2 runs (4 atoms, 2 bands): 7 s (98 irreducible k-points) and 7 s (213 irreducible k-points) on 4 vCPUs (Intel Xeon).", "Together these used 3.4 vCPU-minutes."]}}